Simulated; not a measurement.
{"formula": "K2PbZn2S4", "space_group": "C2/m", "property": "electric field gradients and quadrupole couplings", "method": {"name": "r²SCAN+rVV10", "program": "dft", "known_error": "In our tests on 74 crystals, 83 quadrupole couplings of various elements lay typically 10% from the measured ones, and within 25% four times in five, though small ones can be far off."}, "notes": ["The gradients are for atoms at rest. Vzz is the tensor's principal value of largest size. A coupling is the size of eQVzz/h, for the isotope's tabulated quadrupole moment Q (Stone, IAEA, INDC(NDS)-0833, 2021). A site's number counts its element's sites in the structure's order.", "Spin–orbit coupling is left out, which can move the gradients at and beside Pb. In our tests it moved some heavy elements' by next to nothing, and Bi's in Bi₂Se₃ by over half.", "We haven't compared a gradient at Pb with measurement, so the known error doesn't cover it.", "The remaining notes are on the crystal's structure and ground state.", "Without spin–orbit coupling, the gap in r²SCAN+rVV10 of a compound of Pb, Bi or Po can be far wider than the real one, as it is in PbTe and Bi₂Te₃.", "With spin–orbit coupling a gap in r²SCAN+rVV10 is usually too narrow, so it needn't be nearer the real one than the gap without."], "values": {"sites": {"K": {"Vzz_1e21_V_per_m2": -0.34, "asymmetry": 0.22, "isotope": "39K", "quadrupole_coupling_size_MHz": 0.49, "highest_NQR_line_MHz": 0.247}, "Pb": {"Vzz_1e21_V_per_m2": 30.6, "asymmetry": 0.05}, "Zn": {"Vzz_1e21_V_per_m2": -4.34, "asymmetry": 0.46, "Vzz_axis": "towards a neighbouring S", "isotope": "67Zn", "quadrupole_coupling_size_MHz": 12.8, "highest_NQR_line_MHz": 3.7}, "S1": {"Vzz_1e21_V_per_m2": -3.39, "asymmetry": 0.66, "isotope": "33S", "quadrupole_coupling_size_MHz": 5.69, "highest_NQR_line_MHz": 3.05}, "S2": {"Vzz_1e21_V_per_m2": 5.35, "asymmetry": 0.42, "isotope": "33S", "quadrupole_coupling_size_MHz": 8.98, "highest_NQR_line_MHz": 4.62}}}, "structure": {"cell": {"a": 15.568, "b": 3.975, "c": 7.662, "beta": 111.69}, "sites": [["K", "4i", 0.124, 0, 0.537], ["Pb", "2a", 0, 0, 0], ["Zn", "4i", 0.3268, 0, 0.0237], ["S", "4i", 0.2115, 0, 0.1704], ["S", "4i", 0.4702, 0, 0.2504]], "relaxed_in": "r²SCAN+rVV10", "starting_structure": "a calculated one from the Alexandria database"}, "ground_state": {"method": "r²SCAN+rVV10", "program": "dft", "energy_above_hull_meV_per_atom": 30, "magnetic_order": "none"}, "run_times": {"this_property": ["r²SCAN+rVV10 single point with electric field gradients (9 atoms, 200 k-points): 13 s on 16 vCPUs (Intel Xeon)."]}}